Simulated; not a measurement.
{"formula": "Y3CuGeSe7", "space_group": "P6_3", "property": "point defect", "of": {"defect": "interstitial H"}, "method": {"name": "HSE06 supercell at one k-point, with the atoms held where r²SCAN left them after a search in PBEsol, and corrected for its size", "program": "VASP 6.6.1, with our DFT code for the band gap and the permittivities, and pydefect 0.10.1 for the correction", "known_error": "Hydrogen's levels were 0.09 eV from measured ones on average in eight semiconductors."}, "notes": ["Charges from +1 to −1 were calculated, in a supercell of 48 atoms whose images lie 10.3 Å apart. There, at one mean-value k-point, away from Γ, VASP relaxed eleven defect structures with PBEsol, and then, with r²SCAN, the best at each charge that the defect held. A relaxation stops, often at its first step in the second functional, once it is predicted to gain under 4 meV more in the first or 8 meV in the second, and that gain is counted. One that runs out of steps may have up to 50 meV left. The size correction (after Kumagai and Oba) uses a static permittivity of 16.2 to 16.9 by axis.", "Only its likeliest places were calculated, so a lower one may have been missed. Only the nearest neighbours are listed, so longer bonds may be left out.", "The remaining notes are on the crystal's structure and ground state.", "r²SCAN puts Cu's and Ag's filled d levels too high, so such a compound's gap is typically 0.6 to 1.1 eV too narrow, and can close."], "values": {"host_band_gap_eV": 2.06, "stable_charges": [1, -1], "transition_levels": [{"charges": "+1/-1", "above_valence_band_eV": 1.12, "below_conduction_band_eV": 0.94}]}, "structure": {"cell": {"a": 10.267, "c": 6.18}, "sites": [["Y", "6c", 0.1406, 0.3573, 0], ["Cu", "2a", 0, 0, 0.4282], ["Ge", "2b", "1/3", "2/3", 0.5832], ["Se", "2b", "1/3", "2/3", 0.2038], ["Se", "6c", 0.0938, 0.5724, 0.7456], ["Se", "6c", 0.1064, 0.2615, 0.4491]], "relaxed_in": "r²SCAN", "starting_structure": "a calculated one from the Materials Project"}, "ground_state": {"method": "r²SCAN", "program": "our DFT code", "energy_above_hull_meV_per_atom": 9, "magnetic_order": "none"}, "notes_on_the_results": {"notes": ["VASP then ran HSE06 on three of the defect's structures and on the perfect cell, with the atoms held. Those are the states that were stable in r²SCAN or might become so, and the hybrid hasn't tested any other charge. The valence-band top is the perfect cell's highest level, moved by r²SCAN's step from its k-point to the true top, and the gap of 2.1 eV is HSE06's by our DFT code.", "As the Fermi level rises through the gap, the defect's charge goes from +1 to −1. (+1/−1) lies 1.12 eV above the valence-band top and 0.94 eV below the conduction-band bottom. It takes more than one electron at once (negative U), and there the charge 0 lies 0.67 eV higher.", "Counting from the valence-band top, the study from r²SCAN's energies, in the same gap, has (+1/−1) at 1.09 eV.", "At a charge of +1, it has 2 Se at 1.63 to 1.95 Å. At a charge of −1, it has 2 Y at 2.01 to 2.06 Å."]}, "run_times": {"this_property": ["Our DFT code, r²SCAN single point (24 atoms, 36 k-points): 33 s on 4 vCPUs (AMD EPYC).", "Our DFT code, HSE06 single point with band energies (24 atoms, 45 k-points, bands at 2 k-points): 3.8 min on 32 vCPUs (AMD EPYC).", "Our DFT code, r²SCAN single point with band energies (24 atoms, 45 k-points, bands at 4 k-points): 33 s on 4 vCPUs (AMD EPYC).", "Our DFT code, r²SCAN DFPT Γ-point phonons, permittivity and Born charges with their ground state (24 atoms, 45 k-points, further k-points of its own for the field's response): 3.3 min on 16 vCPUs (AMD EPYC).", "pydefect, finite-size charge corrections, 13 runs: 2 to 3 s each on 4 vCPUs, summing to 29 s.", "Its runs, timed or not, include those on the perfect crystal, and the semilocal search for the defect's structures."]}}